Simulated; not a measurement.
{"formula": "C14H10O2", "space_group": "P-1", "property": "Bader charges", "method": {"name": "r²SCAN+rVV10, with Bader's analysis of the density", "program": "our DFT code", "known_error": "In our tests on over 100 crystals, our DFT code's and VASP's mean charges of an element differed by 0.01 e in the median, and by about 0.3 e at most, in perchlorates, where our DFT code's match a calculation with all the electrons."}, "notes": ["Sites are numbered by element in the order of the structure's list, and are given only where an element's atoms differ by 0.05 e or more.", "A Bader charge is not an oxidation state: in a salt it's usually smaller, and in an alloy it also counts how the atoms share the space.", "Our own script averages the atoms' charges, and gives any maximum of the density on a bond between two like atoms of a non-metal or metalloid to those atoms."], "caution": "The crystal's structure or ground state is in some doubt; see the notes after the results.", "values": {"mean_charges_e": {"C": 0.12, "H": 0.06, "O": -1.17}, "charges_of_unlike_sites_e": {"C1": -0.03, "C2": 0.01, "C3": 1.03, "C4": -0.04, "C5": -0.04, "C6": 1.01, "C7": -0.05, "C8": -0.05, "C9": -0.04, "C10": 0.02, "C11": 0.01, "C12": -0.05, "C13": -0.03, "C14": -0.02, "H1": 0.07, "H2": 0.04, "H3": 0.03, "H4": 0.03, "H5": 0.08, "H6": 0.07, "H7": 0.12, "H8": 0.06, "H9": 0.04, "H10": 0.07}, "mean_basin_volumes_Å3": {"C": 9.5, "H": 6.4, "O": 19.3}}, "structure": {"cell": {"a": 7.22, "b": 8.796, "c": 9.162, "alpha": 68.99, "beta": 84.75, "gamma": 61.31}, "sites": [["C", "2i", 0.1917, 0.3566, 0.2246], ["C", "2i", 0.2229, 0.1788, 0.3482], ["C", "2i", 0.2315, 0.2585, 0.5949], ["C", "2i", 0.2322, 0.1484, 0.5071], ["C", "2i", 0.2431, 0.0323, 0.3052], ["C", "2i", 0.2453, 0.1387, 0.7743], ["C", "2i", 0.253, 0.9793, 0.6186], ["C", "2i", 0.258, -0.0332, 0.7766], ["C", "2i", 0.2642, 0.867, 0.4137], ["C", "2i", 0.268, 0.8357, 0.5762], ["C", "2i", 0.2731, 0.8097, 0.8974], ["C", "2i", 0.2833, 0.6765, 0.7001], ["C", "2i", 0.2839, 0.6667, 0.8541], ["C", "2i", 0.28, 0.7897, 0.0659], ["H", "2i", 0.0417, 0.4731, 0.2317], ["H", "2i", 0.148, 0.91, 0.0848], ["H", "2i", 0.1912, 0.3497, 0.1081], ["H", "2i", 0.2733, 0.6651, 0.1417], ["H", "2i", 0.2398, 0.055, 0.1808], ["H", "2i", 0.2789, 0.7585, 0.3756], ["H", "2i", 0.2911, 0.5628, 0.6736], ["H", "2i", 0.294, 0.5436, 0.9467], ["H", "2i", 0.3176, 0.3858, 0.241], ["H", "2i", 0.4257, 0.7823, 0.1016], ["O", "2i", 0.2269, 0.4079, 0.5502], ["O", "2i", 0.244, 0.19, 0.8814]], "relaxed_in": "r²SCAN+rVV10", "starting_structure": "a measured one from the Crystallography Open Database"}, "ground_state": {"method": "r²SCAN+rVV10", "program": "our DFT code", "energy_above_hull_meV_per_atom": 193, "magnetic_order": "none"}, "notes_on_the_results": {"notes": ["The remaining notes are on the crystal's structure and ground state.", "The crystal's relaxation moved far from the starting structure.", "Its volume ends 10% smaller and its cell's c ends 7% shorter than in the measured structure from which it began. The calculation leaves out thermal and zero-point expansion.", "In our tests on crystals of molecules, so narrow a gap in r²SCAN+rVV10 was typically 25 to 40% narrower than HSE06's, which may itself be too narrow."]}, "run_times": {"this_property": ["Our DFT code, r²SCAN+rVV10 single point with Bader charges (52 atoms, 100 k-points): 19 s on 16 vCPUs (AMD EPYC)."]}}